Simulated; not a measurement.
{"formula": "SrAgSF", "space_group": "P4/nmm", "property": "phonon spectrum", "method": {"name": "harmonic phonons by finite displacements in r²SCAN", "program": "Our DFT code for the forces and phonopy 4.13 for the interpolation, with our own scripts for the force constants and sums", "known_error": "In our tests of r²SCAN, 11 of 136 crystals with a measured structure had an imaginary mode, and in 7 crystals whose lowest mode was at 20i to 73i cm⁻¹, VASP's lay within 9 cm⁻¹ of it."}, "notes": ["The force constants are from frozen waves at 7 distinct wavevectors, on a superlattice that is at least 11 Å across.", "The LO–TO splitting is from Born charges and ε∞ found by perturbation theory in our DFT code with r²SCAN.", "The optical frequencies at Γ are without the shift of the longitudinal modes.", "The zone's boundary is listed only where a wave doubles the cell.", "The dispersion's lines are in the reciprocal axes of the conventional cell, and run from Γ up to the wave that doubles the primitive cell. A point with * is interpolated, which is least sure for the lowest branches, and can make a real mode imaginary. At ζ = 0 the longitudinal modes have their shift for that direction.", "A negative frequency is an imaginary one.", "The remaining notes are on the crystal's structure and ground state.", "r²SCAN puts Cu's and Ag's filled d levels too high, so such a compound's gap is typically 0.6 to 1.1 eV too narrow, and can close."], "caution": "Some of these results are doubtful; see the notes after them.", "values": {"has_imaginary_modes": true, "most_imaginary_frequency_cm-1": -9, "most_imaginary_at": "A", "highest_frequency_cm-1": 380, "optical_frequencies_at_gamma_cm-1": [32, 32, 57, 96, 101, 101, 115, 115, 126, 126, 168, 179, 182, 182, 232, 232, 236, 259, 303, 303, 317], "highest_longitudinal_frequency_at_gamma_cm-1": 380, "frequencies_at_zone_boundary_cm-1": {"A": [-9, -9, 55, 55, 109, 109, 111, 111, 118, 118, 171, 171, 206, 206, 211, 211, 214, 214, 223, 223, 254, 254, 334, 334], "M": [-9, -9, 55, 55, 103, 103, 116, 116, 118, 118, 171, 171, 203, 203, 206, 206, 214, 214, 232, 232, 252, 252, 334, 334], "Z": [23, 23, 45, 45, 57, 59, 76, 93, 93, 110, 110, 129, 129, 168, 183, 183, 232, 232, 235, 246, 257, 303, 303, 380], "R": [57, 57, 80, 80, 86, 86, 94, 94, 94, 94, 148, 148, 172, 172, 193, 193, 236, 236, 262, 262, 269, 269, 298, 298], "X": [58, 58, 80, 80, 82, 82, 94, 94, 102, 102, 148, 148, 168, 168, 202, 202, 225, 225, 265, 265, 269, 269, 298, 298]}, "dispersion_cm-1": {"(ζ, 0, 0)": {"ζ = 0": [0, 0, 0, 32, 41, 57, 96, 101, 101, 115, 115, 126, 168, 179, 179, 182, 182, 232, 236, 259, 293, 303, 303, 317], "ζ = 1/8*": [23, 26, 38, 44, 55, 58, 88, 101, 108, 113, 124, 129, 164, 180, 181, 184, 190, 234, 236, 254, 296, 300, 300, 313], "ζ = 1/4*": [43, 49, 54, 58, 64, 82, 92, 100, 104, 107, 134, 147, 158, 173, 187, 193, 207, 235, 242, 251, 290, 294, 299, 306], "ζ = 3/8*": [57, 60, 63, 70, 82, 85, 93, 96, 101, 109, 140, 159, 161, 164, 196, 201, 220, 229, 254, 256, 276, 283, 299, 301], "ζ = 1/2": [58, 58, 80, 80, 82, 82, 94, 94, 102, 102, 148, 148, 168, 168, 202, 202, 225, 225, 265, 265, 269, 269, 298, 298]}, "(ζ, ζ, 0)": {"ζ = 0": [0, 0, 0, 32, 41, 57, 96, 101, 101, 115, 115, 126, 168, 179, 179, 182, 182, 232, 236, 259, 293, 303, 303, 317], "ζ = 1/8*": [20, 36, 52, 54, 59, 66, 83, 102, 110, 121, 122, 141, 161, 182, 187, 188, 191, 229, 239, 250, 292, 299, 300, 313], "ζ = 1/4*": [15, 54, 58, 80, 81, 82, 88, 106, 110, 129, 143, 157, 171, 191, 201, 201, 210, 221, 238, 245, 262, 280, 314, 321], "ζ = 3/8*": [4, 44, 55, 58, 95, 98, 109, 111, 116, 125, 163, 169, 194, 201, 210, 211, 212, 223, 227, 232, 250, 261, 328, 330], "ζ = 1/2": [-9, -9, 55, 55, 103, 103, 116, 116, 118, 118, 171, 171, 203, 203, 206, 206, 214, 214, 232, 232, 252, 252, 334, 334]}, "(0, 0, ζ)": {"ζ = 0": [0, 0, 0, 32, 32, 57, 99, 101, 101, 115, 115, 126, 126, 168, 182, 182, 232, 232, 236, 244, 259, 303, 303, 380], "ζ = 1/8*": [11, 11, 18, 33, 33, 57, 97, 100, 100, 114, 114, 127, 127, 168, 182, 182, 232, 232, 235, 244, 259, 303, 303, 380], "ζ = 1/4*": [19, 19, 35, 37, 37, 57, 92, 98, 98, 112, 112, 128, 128, 168, 183, 183, 232, 232, 235, 245, 258, 303, 303, 380], "ζ = 3/8*": [22, 22, 42, 42, 50, 57, 83, 95, 95, 111, 111, 129, 129, 168, 183, 183, 232, 232, 235, 246, 258, 303, 303, 380], "ζ = 1/2": [23, 23, 45, 45, 57, 59, 76, 93, 93, 110, 110, 129, 129, 168, 183, 183, 232, 232, 235, 246, 257, 303, 303, 380]}}, "density_of_states": {"bin_width_cm-1": 20, "percent_of_modes": [1, 3, 11, 4, 10, 12, 3, 4, 8, 7, 7, 9, 6, 4, 3, 5, 3, 0, 0], "percent_imaginary": 0.2}, "mean_frequency_cm-1": null, "zero_point_energy_meV_per_atom": null, "vibrational_entropy_J_per_K_mol_atoms": null, "isochoric_heat_capacity_J_per_K_mol_atoms": null}, "structure": {"origin_choice": 2, "cell": {"a": 4.066, "c": 9.117}, "sites": [["Ag", "2a", 0.75, 0.25, 0], ["Sr", "2c", 0.25, 0.25, 0.345], ["S", "2c", 0.25, 0.25, 0.8067], ["F", "2b", 0.75, 0.25, 0.5]], "relaxed_in": "r²SCAN", "starting_structure": "a calculated one from the Materials Project"}, "ground_state": {"method": "r²SCAN", "program": "our DFT code", "energy_above_hull_meV_per_atom": 0, "magnetic_order": "none"}, "notes_on_the_results": {"notes": ["There are imaginary modes at 2 of the 7 wavevectors that were calculated. The lowest calculated mode is 9i cm⁻¹ at A. It has 100% of its kinetic energy on Ag, and moves the atoms mostly perpendicular to c. Ag moves furthest. So the crystal would probably distort at 0 K, unless zero-point motion prevents it. Heat can make such a structure stable, which harmonic phonons can't show.", "The sums over the modes don't count as values, since they need every mode to be real. With every imaginary mode, which is 0.2% of all, taken as a real one of the same size, the sums over the zone give a mean frequency of 164 cm⁻¹, a zero-point energy of 30.6 meV per atom, and at 298 K an entropy of 35.9 and a heat capacity of 23.4 J/(K·mol of atoms)."]}, "run_times": {"this_property": ["Our DFT code, r²SCAN single point, 9 runs (8 atoms, 144 k-points): 10 to 24 s each on 4 vCPUs (AMD EPYC), summing to 3.1 min.", "Our DFT code, r²SCAN single point, 22 runs: from 9 s (16 atoms, 72 k-points) to 43 s (32 atoms, 36 k-points) on 16 vCPUs (AMD EPYC), summing to 7.5 min.", "Our DFT code, r²SCAN DFPT permittivity and Born charges with their ground state (8 atoms, 100 k-points, further k-points of its own for the field's response): 54 s on 4 vCPUs (AMD EPYC).", "phonopy, phonon spectrum and thermal properties from given force constants (8 atoms): 2 s on 4 vCPUs (AMD EPYC).", "phonopy, phonon density of states from given force constants (8 atoms): 2 s on 4 vCPUs (AMD EPYC).", "phonopy, phonon dispersion from given force constants (8 atoms): 2 s on 4 vCPUs (AMD EPYC).", "Together these used 2.3 vCPU-hours."]}}